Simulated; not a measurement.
{"formula": "La3Ni4Si4", "space_group": "Immm", "property": "phonon-limited electrical resistivity", "method": {"name": "Harmonic phonons and their coupling to the electrons by linear response in r²SCAN, without spin–orbit coupling, and then the Boltzmann equation, whose result our own script scales to the converged plasma energy", "program": "dft", "known_error": "In our tests it gave 0.35 to 1.6 times the measured resistivities of 37 compounds, and typically 0.85 times."}, "notes": ["The mesh of phonons stands for a supercell 12 Å wide. The electrons' smearing of 0.4 eV, with which the phonons were calculated, can hide a weak charge-density wave. For the sums over the Fermi surface, the phonons and their coupling were interpolated onto a much denser mesh.", "The resistivity that is given without an axis is the inverse of the conductivity's mean over directions, the mean free path is a mean too, and the plasma energy a root mean square.", "Spin fluctuations are left out, and if they are strong here they would add to the resistivity.", "In our tests on 20 superconductors, λ in r²SCAN was typically 1.5 times the value inferred from experiment."], "caution": "Some of these results are doubtful; see the notes after them.", "values": {"resistivity_300K_microohm_cm": 70, "resistivity_by_axis_300K_microohm_cm": {"a": 59, "b": 71, "c": 86}, "resistivity_rise_300K_percent_per_K": 0.36, "resistivity_77K_microohm_cm": 12, "resistivity_of_8nm_wire_along_best_of_three_axes_300K_microohm_cm": 72, "current_weighted_mean_free_path_300K_nm": 2.7, "drude_lifetime_300K_fs": 6.4, "electronic_thermal_conductivity_by_wiedemann_franz_300K_W_per_m_K": 10, "plasma_energy_eV": 3.3, "plasma_energy_by_axis_eV": {"a": 3.7, "b": 3.4, "c": 2.8}, "root_mean_square_fermi_speed_1e6_m_per_s": 0.32, "states_of_both_spins_at_fermi_level_per_eV_per_atom": 0.73, "electron_phonon_coupling_lambda": 0.61, "transport_electron_phonon_coupling": 0.65, "phonon_energy_below_which_half_of_the_transport_coupling_lies_meV": 13, "phonon_energy_below_which_half_of_the_resistivity_at_77K_lies_meV": 11}, "structure": {"cell": {"a": 4.103, "b": 4.214, "c": 23.514}, "sites": [["La", "2a", 0, 0, 0], ["La", "4j", 0.5, 0, 0.1501], ["Ni", "4i", 0, 0, 0.2482], ["Ni", "4j", 0.5, 0, 0.3995], ["Si", "4i", 0, 0, 0.4477], ["Si", "4j", 0.5, 0, 0.2982]], "relaxed_in": "r²SCAN", "starting_structure": "a calculated one from the Materials Project"}, "ground_state": {"method": "r²SCAN", "program": "dft", "energy_above_hull_meV_per_atom": 12, "magnetic_order": "none"}, "notes_on_the_results": {"notes": ["The density of states is averaged over much less than 0.1 eV, and a mean over that range differs from it.", "In μΩ cm, the resistivity is 1207 times the transport coupling, λ_tr, over the square of the plasma energy in eV, times 0.96 for how fully 300 K excites the phonons, and times 1.00 for the rest: the current favours the states that scatter least, and the bands change within kT of the Fermi level. The rise with temperature and the value at 77 K are by Ziman's formula, which at 77 K lay 10 to 80% above the full Boltzmann equation in our tests.", "The mean free path is so short that a real crystal's resistivity would begin to saturate, below the value given. The wire is a square one along a, the best of three directions at right angles, whose walls scatter every electron diffusely. Wires in other directions may differ: in our two tests on cubic metals, they gave up to 7% more in NiAl, and about twice as much in ReO₃.", "The mean free path isn't scaled to the converged plasma energy, and its convergence with the mesh for the Fermi surface wasn't checked. With an eighth of the points on the mesh for the Fermi surface, the resistivity comes out within 1%, and the wire's differs by 1%. The full mesh's density of states is within 3% of the converged one. The phonons' own mesh wasn't refined. The phonons were calculated directly at none of the wavevectors that would double the primitive cell, so an instability there could be missed."]}, "run_times": {"this_property": ["r²SCAN single point, 2 runs (11 atoms): 6 s (49 k-points) and 31 s (480 k-points) on 4 vCPUs (AMD EPYC).", "r²SCAN relaxation (11 atoms, 200 k-points, 3 steps): 10 s on 16 vCPUs (AMD EPYC).", "r²SCAN DFPT electron–phonon coupling with its ground state, Boltzmann resistivity and Eliashberg equations (11 atoms, 243 k-points, 9-point q-mesh, 4,608-point fine k- and q-mesh): 76 min on 60 vCPUs (Intel Xeon).", "Together these used 76 vCPU-hours."]}}